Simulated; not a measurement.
{"formula": "La2CoPdO6", "space_group": "P2_1/c", "property": "band gap and magnetic moments under pressure", "method": {"name": "r²SCAN+U (U = 2.3 eV on Co), from cells of slightly less and more volume with the shape and atoms relaxed, at 0 K", "program": "dft", "known_error": "In our tests of r²SCAN on nine mostly stiff crystals without moments, the gap's dE/d ln V was on average 1.0 eV from the measured one and its dE/dP 7 meV per GPa, though a soft crystal's error per GPa can be many times that, and those tests say nothing of a magnet's slopes."}, "notes": ["The remaining notes are on the crystal's structure and ground state.", "In our tests on oxides, the gap in r²SCAN with a U missed measured ones by 0.5 eV on average, and was about as often too wide as too narrow.", "r²SCAN+U can choose the wrong magnetic order, or give one to a crystal that really has none."], "caution": "Some of these results are doubtful; see the notes after them.", "structure": {"cell": {"a": 5.567, "b": 5.666, "c": 9.663, "beta": 125.21}, "sites": [["La", "4e", 0.24, 0.0439, 0.7501], ["Co", "2a", 0, 0, 0], ["Pd", "2d", 0.5, 0, 0.5], ["O", "4e", 0.1654, 0.2054, 0.4561], ["O", "4e", 0.2484, 0.7121, 0.4537], ["O", "4e", 0.336, 0.0214, 0.2518]], "relaxed_in": "r²SCAN+U (U = 2.3 eV on Co)", "starting_structure": "a calculated one from the Alexandria database"}, "values": {"gap_slope_with_pressure_meV_per_GPa": -0.5, "gap_slope_with_log_volume_eV": 0.08, "least_direct_gap_slope_with_log_volume_eV": 0.14, "log_moment_slope_with_log_volume": 0.16, "hydrostatic_bulk_modulus_GPa": 161}, "ground_state": {"method": "r²SCAN+U", "program": "dft", "energy_above_hull_meV_per_atom": 0, "band_gap_eV": 1.46, "magnetic_order": "antiferromagnetic"}, "notes_on_the_results": {"notes": ["With 2% less and more volume (steps of 0.02 in ln V), and the shape and atoms relaxed, in the same magnetic order, the pressure changes by +3.36 and −3.07 GPa, which is a bulk modulus of 161 GPa. Each 1% of volume changes a by 0.21%, b by 0.50% and c by 0.27%, and the angles too.", "The r²SCAN+U gap changes by −2 meV when squeezed and by +1 meV when stretched, so dE/d ln V is 0.08 eV and dE/dP is −0.5 meV per GPa.", "The least direct gap changes by −2 meV when squeezed and by +4 meV when stretched, so its dE/d ln V is 0.14 eV and its dE/dP is −0.9 meV per GPa.", "The integral of the spin density's size, which is 0.30 μB per atom, changes by −0.34% when squeezed and by +0.31% when stretched, so d ln m/d ln V is 0.16.", "A slope of under 1 eV in the volume is within the method's error, so even its sign is unsure."]}, "run_times": {"this_property": ["r²SCAN+U relaxation in a fixed cell, 7 runs (40 atoms, 80 k-points, spin-polarised): from 85 s (2 steps) to 2.8 min (4 steps) on 16 vCPUs (AMD EPYC), summing to 15 min.", "r²SCAN+U single point with band energies, 3 runs (40 atoms, 80 k-points, spin-polarised): from 68 s (bands at 35 k-points) to 1.9 min (bands at 71 k-points) on 16 vCPUs (AMD EPYC), summing to 4.5 min.", "Together these used 5.2 vCPU-hours."]}}